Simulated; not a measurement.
{"formula": "BaCuP2O7", "space_group": "P-1", "property": "core-level binding energy in X-ray photoemission", "of": {"line": "O 1s"}, "method": {"name": "HSE06 without the valence electrons' spin–orbit coupling, with a core electron taken out of one atom in a supercell of 88 atoms, and the valence electrons relaxed (ΔSCF)", "program": "dft", "known_error": "In our tests without moments, this calculation in HSE06 missed 25 measured lines of B to Ti by 0.45 eV on average, mostly on the low side."}, "notes": ["The spins were started in the crystal's antiferromagnetic order.", "Counted from the valence band's top, an energy tells as much of that top as of the atom's charge, and a spectrum that is counted from the Fermi level would lie higher.", "The sites of O are numbered as the structure lists them, and a value without a site is the mean over its atoms.", "The energies are the calculation's own, with no measured line to set their scale. In the supercell, the DFT code's search for a lower state of the electrons was off. Satellites, vibrations and surfaces are left out.", "The remaining notes are on the crystal's structure and ground state.", "r²SCAN can choose the wrong magnetic order, or give one to a crystal that really has none."], "caution": "The crystal's structure or ground state is in some doubt; see the notes after the results.", "values": {"binding_energy_from_the_valence_band_top_eV": 527.91, "binding_energy_from_the_valence_band_top_by_site_eV": {"O1": 527.93, "O2": 527.83, "O3": 527.2, "O4": 529.3, "O5": 527.54, "O6": 527.83, "O7": 527.75}, "counted_from": "the valence band's top"}, "structure": {"cell": {"a": 5.225, "b": 7.424, "c": 7.598, "alpha": 103.07, "beta": 91.39, "gamma": 95.76}, "sites": [["Ba", "2i", 0.1943, 0.2764, 0.4267], ["Cu", "2i", 0.18, 0.1441, 0.9017], ["P", "2i", 0.2886, 0.6885, 0.902], ["P", "2i", 0.3108, 0.7662, 0.283], ["O", "2i", 0.0874, 0.888, 0.295], ["O", "2i", 0.0911, 0.8326, 0.9163], ["O", "2i", 0.2183, 0.5234, 0.75], ["O", "2i", 0.274, 0.6205, 0.0898], ["O", "2i", 0.2986, 0.6563, 0.4275], ["O", "2i", 0.4279, 0.1189, 0.711], ["O", "2i", 0.4365, 0.2191, 0.1012]], "relaxed_in": "r²SCAN", "starting_structure": "a measured one from the Crystallography Open Database"}, "ground_state": {"method": "r²SCAN", "program": "dft", "energy_above_hull_meV_per_atom": 0, "magnetic_order": "antiferromagnetic"}, "notes_on_the_results": {"notes": ["The same calculation in plain r²SCAN gives a mean of 529.81 eV. Part of that difference is the core's own, and alike in all of the element's crystals.", "The hole leaves the supercell charged. The DFT code adds 0.60 eV for its periodic images, with the electrons' permittivity of 2.9 to 3.6 that it gives in PBEsol+U.", "The remaining notes are on the crystal's structure and ground state.", "Without a U, the gap in r²SCAN of a compound with moments on an open d shell can be several times too narrow."]}, "run_times": {"this_property": ["HSE06 single point (44 atoms, 16 k-points, spin-polarised): 80 s on 16 vCPUs (AMD EPYC).", "PBEsol+U DFPT permittivity and Born charges with their ground state (44 atoms, 36 k-points, further k-points of its own for the field's response, spin-polarised): 2.9 min on 16 vCPUs (AMD EPYC).", "pydefect, image-charge correction: 1 s on 4 vCPUs (Intel Xeon).", "HSE06 ΔSCF core-level binding energy from a ground state and a core-hole run, 7 runs (88 atoms, 8 k-points, spin-polarised): 60 min to 1.8 h each on 32 vCPUs, summing to 8.3 h.", "r²SCAN single point (44 atoms, 16 k-points, spin-polarised): 15 s on 16 vCPUs (AMD EPYC).", "r²SCAN ΔSCF core-level binding energy from a ground state and a core-hole run, 7 runs (88 atoms, 8 k-points, spin-polarised): 4.9 to 7.7 min each on 16 vCPUs (AMD EPYC), summing to 41 min.", "Together these used 276 vCPU-hours."]}}